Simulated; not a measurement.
{"formula": "Na5H7Se4O18", "space_group": "P-1", "property": "Seebeck coefficient against doping and temperature", "of": {"carriers": "electrons"}, "method": {"name": "Boltzmann equation at a constant relaxation time, on r²SCAN's bands with spin–orbit coupling", "program": "The DFT code and BoltzTraP2 26.3.1", "known_error": "In our only tests with gaps over 1 eV in r²SCAN, on three oxides and TiCoSb, whose gaps reach 2.2 eV, it fell short of all 14 measured coefficients, typically by a third. Our checks add no k-points between the lines that a note describes, so a value can occasionally be off by several times what they show, above all where many bands cross near an edge, as in a supercell."}, "notes": ["Each mass is that of one parabolic band with as many electrons and the same conductivity or Seebeck coefficient.", "The values without an axis are for grains of all orientations side by side. In so low a symmetry the axes are the conductivity's principal ones, which are found anew at each doping and temperature.", "While one sign of carrier conducts, the coefficient depends on how the relaxation time changes with energy, and not on its length. The second set of values has scattering in proportion to the density of states, which in doped crystals missed measurements by more, nearly always falling short, and sometimes had the wrong sign.", "The highest power factor is sought among the dopings of 10¹⁷ to 10²¹ per cm³ that give the coefficient the carriers' own sign, and leave the Fermi level within 0.5 eV of the gap.", "Doping only moves the Fermi level in the static crystal's bands, which is crude at 10²¹ per cm³. Phonon drag and polarons are left out, and whether the crystal can be so doped or so heated isn't calculated.", "The remaining notes are on the crystal's structure and ground state.", "The gap in r²SCAN is typically 20 to 30% too narrow, by our tests."], "caution": "Some of these results are doubtful; see the notes after them.", "structure": {"cell": {"a": 5.935, "b": 7.256, "c": 9.869, "alpha": 102.67, "beta": 98.87, "gamma": 100.46}, "sites": [["Na", "1a", 0, 0, 0], ["Na", "2i", 0.1325, 0.169, 0.397], ["Na", "2i", 0.3433, 0.2588, 0.8053], ["H", "1f", 0.5, 0, 0.5], ["H", "2i", -0.0482, 0.3278, 0.9175], ["H", "2i", 0.1478, 0.395, 0.0542], ["H", "2i", 0.2803, 0.5546, 0.6201], ["Se", "2i", 0.2493, 0.6885, 0.3724], ["Se", "2i", 0.413, 0.7976, 0.825], ["O", "2i", 0.0528, 0.8178, 0.3962], ["O", "2i", 0.0951, 0.3, 0.9631], ["O", "2i", 0.2194, 0.915, 0.7725], ["O", "2i", 0.2264, 0.5124, 0.4514], ["O", "2i", 0.2575, 0.6094, 0.2055], ["O", "2i", 0.3074, 0.5585, 0.7242], ["O", "2i", 0.3307, 0.1253, 0.2073], ["O", "2i", 0.4147, 0.7753, 0.9842], ["O", "2i", 0.4842, 0.1616, 0.5552]], "relaxed_in": "r²SCAN", "starting_structure": "a measured one from the Crystallography Open Database"}, "values": {"net_doping_per_cm3": [1e+18, 1e+19, 1e+20, 1e+21], "seebeck_coefficient_microvolt_per_K": {"300 K": [-427, -235, -81, null], "600 K": [-518, -322, -143, -32], "900 K": [-571, -374, -186, -49]}, "seebeck_coefficient_with_scattering_by_density_of_states_microvolt_per_K": {"300 K": [-381, -191, -52, null], "600 K": [-468, -273, -100, -10], "900 K": [-518, -322, -137, -15]}, "seebeck_coefficient_by_axis_microvolt_per_K": {"best conducting": {"300 K": [-428, -235, -81, null], "600 K": [-519, -323, -144, -41], "900 K": [-574, -376, -190, -58]}, "second": {"300 K": [-427, -235, -81, null], "600 K": [-517, -321, -142, -41], "900 K": [-570, -372, -186, -56]}, "third": {"300 K": [-427, -235, -81, null], "600 K": [-518, -322, -142, -9], "900 K": [-570, -373, -183, -24]}}, "conductivity_over_relaxation_time_1e18_per_ohm_m_s": {"300 K": [0.046, 0.46, 4.3, null], "600 K": [0.044, 0.43, 4.2, 29], "900 K": [0.041, 0.41, 4.0, 28]}, "conductivity_over_relaxation_time_by_axis_1e18_per_ohm_m_s": {"best conducting": {"300 K": [0.047, 0.47, 4.5, null], "600 K": [0.045, 0.45, 4.4, 34], "900 K": [0.043, 0.43, 4.2, 33]}, "second": {"300 K": [0.045, 0.45, 4.3, null], "600 K": [0.043, 0.43, 4.1, 31], "900 K": [0.041, 0.41, 3.9, 30]}, "third": {"300 K": [0.044, 0.44, 4.2, null], "600 K": [0.042, 0.42, 4.0, 23], "900 K": [0.04, 0.4, 3.8, 22]}}, "fermi_level_above_the_conduction_band_bottom_eV": {"300 K": [-0.06, 0.0, 0.12, null], "600 K": [-0.18, -0.06, 0.1, 0.5], "900 K": [-0.32, -0.14, 0.07, 0.49]}, "conductivity_mass_in_electron_masses": {"300 K": [0.62, 0.62, 0.65, null], "600 K": [0.65, 0.65, 0.67, 0.96], "900 K": [0.68, 0.68, 0.71, 0.99]}, "seebeck_mass_in_electron_masses": {"300 K": [0.6, 0.6, 0.61, null], "600 K": [0.61, 0.61, 0.61, 0.54], "900 K": [0.61, 0.61, 0.61, 0.54]}, "highest_power_factor_over_relaxation_time_1e10_W_per_m_K2_s": {"300 K": 3.2, "600 K": 8.5, "900 K": 14}, "doping_at_that_power_factor_per_cm3": {"300 K": 4e+19, "600 K": 1e+20, "900 K": 2e+20}, "seebeck_coefficient_at_that_power_factor_microvolt_per_K": {"300 K": -136, "600 K": -140, "900 K": -148}, "gap_of_these_bands_eV": 4.4}, "ground_state": {"method": "r²SCAN", "program": "dft", "energy_above_hull_meV_per_atom": 0, "magnetic_order": "none"}, "notes_on_the_results": {"notes": ["The bands have a gap of 4.40 eV, against a gap of 4.40 eV without spin–orbit coupling.", "Within 0.3 eV of their bottom, the conduction bands have minima at Γ (one valley).", "The sums count the calculated bands' states within 1.2 eV of the band edges, with BoltzTraP2's limit on the Fermi function's argument (fd._FD_XMAX) set to 60. For the second set, our script finds the mean squared velocity at each energy in bins of 0.005 meV, on up to eight randomly shifted k-meshes.", "BoltzTraP2 interpolated the bands from 898 k-points that symmetry leaves distinct, and misses further points near the edges by about 1 meV. The crystal's lattice planes lie up to 9.4 Å apart, so each k-point near a band edge was put on a line of 16 across the zone, at right angles to those planes. As a check, the sums were repeated with lines of half as many, and with a Fourier series that is smoother from one line to the next, each time with other random shifts. That changes the given tables of Seebeck coefficients and conductivities by 1% or less, with a coefficient's size taken as at least 86 μV/K and at most 500.", "A null Seebeck coefficient at one doping is where the Fermi level would lie over 0.5 eV beyond the gap, which wasn't calculated."]}, "run_times": {"this_property": ["r²SCAN+SOC single point with band energies, 3 runs (34 atoms, 30 k-points): from 42 s (bands at 7 k-points) to 1.9 min (bands at 85 k-points) on 16 vCPUs (Intel Xeon), summing to 3.6 min.", "r²SCAN+SOC single point with band energies, 5 runs (34 atoms, 30 k-points): from 1.8 min to 5.2 min (both of those: bands at 157 k-points) on 16 vCPUs (Intel Xeon), summing to 17 min.", "BoltzTraP2, band interpolation and Boltzmann transport, 3 runs (34 atoms, 22 bands): from 29 s to 39 s (both of those: 898 irreducible k-points) on 4 vCPUs (AMD EPYC), summing to 1.7 min.", "BoltzTraP2, band interpolation and search for valleys (34 atoms, 22 bands, 118 irreducible k-points): 4 s on 4 vCPUs (AMD EPYC).", "Together these used 5.5 vCPU-hours."]}}